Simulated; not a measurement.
{"subject": "Segregation of Cl in place of Al to the Σ5 (310)[001] symmetric tilt boundary of RhAl (CsCl type)", "series": ["Guests in place of Al at the Σ5 (310)[001] symmetric tilt boundary of RhAl (CsCl type), in which the guest changes", "Cl in place of Al at the grain boundaries of RhAl (CsCl type), in which the boundary changes"], "method": "Plane-wave PAW r²SCAN, at a cutoff of 450 eV, with no spin–orbit coupling, zero-point energy or entropy. The periodic cell has 156 sites and one guest for every 0.84 nm² of the boundary, 8.9 Å from its images. Its size is fixed, and its second boundary, whose atoms are held, is 12.7 Å away. The learned potential PET-MAD proposed forms at the boundary from 33 starts. r²SCAN relaxed 6 of those forms, mostly the likeliest to be lowest. The perfect crystal, in a cell of 128 sites, was searched likewise. Throughout, the perfect crystal included, the guest replaces one Al atom. It may prefer another sort of site, which isn't compared here. A guest beside a vacancy wasn't tried, and a large one may lie lower there. Relaxations ran to 0.015 eV/Å, looser than the program's default, on 5 k-points with a Gaussian smearing of 0.25 eV. Each energy is a single point on 27 k-points, at a smearing of 0.15 eV, with a search for lower electronic states, extrapolated to no smearing. In those the program solves a few k-points and interpolates to the rest, which isn't its default, and the search's trials take a coarser mesh. The other cells' meshes are about as dense. The other methods are such single points on r²SCAN's lowest structures, scaled to their own volume of RhAl: PBEsol (390 eV, lengths × 0.9977) and RPBE (390 eV, lengths × 1.0142). Neighbours are an element's atoms up to 1.25 times as far as its nearest. A Bader charge is left out where the program warned that the basins are ill-defined. A segregation energy is a form's energy less that of the guest's lowest form in the perfect crystal, so a negative one means that the boundary binds it. The perfect crystal's lowest form was also relaxed in r²SCAN in a cell of 432 sites. That changes its lowest energy by -0.14 eV in r²SCAN, and the segregation energies count from there. PBEsol and RPBE take r²SCAN's change. Whether the guest would dissolve or precipitate isn't tested.", "known_errors": "In our tests on 6 cases in conducting compounds, twice the area moved the lowest segregation energy by 0.03 eV on average (3% of the mean size, and at most 0.05 eV), and the change in the work of separation by 0.02 eV on average (2% of the mean size, and at most 0.03 eV). Harder searches on other potentials found a form over 0.05 eV lower, in the bulk or at the boundary, in 1 of 20 random cases, and on the faces in 1 of 20. The wider cells were of NiAl, RuAl and TiN, the searches were in those, ZrN and TaN, and neither had a silicide or an antisite. ", "lab_check": "Too few measurements could be compared to pass or fail our segregation energies in conducting compounds. Against the only one, a loosely measured free energy in NiAl, r²SCAN bound the guest too strongly, by 438% of the measured size.", "clean_boundary": {"method": "r²SCAN", "crystal": "CsCl type", "sigma": 5, "disorientation_deg": 36.87, "energy_J_m2": 1.503, "excess_volume_A": 0.47, "work_of_separation_J_m2": 3.5, "roomiest_hole_radius_A": 2.24, "roomiest_hole_radius_in_the_bulk_A": 1.67, "repeat_in_coincidence_cells": 1, "found_by": "A search of 1,000 trials on interatomic potentials, ranked by the learned PET-MAD, varied the grains' slide, the boundary's number of atoms and its repeat, at the crystal's composition. r²SCAN relaxed the lowest candidates, and this is the lowest of those that ended soundly, or the simplest that ties with it."}, "in_the_perfect_crystal": [{"form": "in place of Al", "r²SCAN": {"site_without_the_guest": {"neighbours": "8 Rh at a mean 2.58 Å and 6 Al at a mean 2.98 Å", "Voronoi_volume_A3": 13.2}, "guest_to_neighbours_A": {"Rh": [2.68, 2.68, 2.68, 2.68, 2.68, 2.68, 2.68, 2.68], "Al": [2.98, 2.98, 2.98, 2.98, 2.98, 2.98]}, "guest_Voronoi_volume_A3": 14.4, "largest_move_of_the_host_A": 0.1, "guest_Bader_charge_e": -0.54}}], "at_the_boundary": [{"form": "in place of Al, 0.7 Å from the plane", "such_places_per_nm2": 7.13, "r²SCAN": {"site_without_the_guest": {"neighbours": "6 Rh at a mean 2.55 Å and 6 Al at a mean 2.90 Å", "Voronoi_volume_A3": 14.2}, "guest_off_that_site_A": 1.25, "guest_to_neighbours_A": {"Al": [2.25, 2.3], "Rh": [2.34, 2.35]}, "guest_Voronoi_volume_A3": 16.4, "largest_move_of_the_host_A": 0.38, "segregation_energy_eV": -2.2}}, {"form": "in place of Al, on the plane (the roomiest site)", "such_places_per_nm2": 3.56, "r²SCAN": {"site_without_the_guest": {"neighbours": "8 Rh at a mean 2.71 Å and 6 Al at a mean 3.10 Å", "Voronoi_volume_A3": 15.7}, "guest_off_that_site_A": 0.98, "guest_to_neighbours_A": {"Al": [2.37, 2.37], "Rh": [2.66, 2.67, 2.67, 2.67]}, "guest_Voronoi_volume_A3": 17.1, "largest_move_of_the_host_A": 0.11, "guest_Bader_charge_e": -0.82, "segregation_energy_eV": -1.76}}, {"form": "in place of Al, 1.2 Å from the plane", "such_places_per_nm2": 7.13, "r²SCAN": {"site_without_the_guest": {"neighbours": "8 Rh at a mean 2.64 Å and 5 Al at a mean 3.01 Å", "Voronoi_volume_A3": 14.4}, "guest_off_that_site_A": 0.73, "guest_to_neighbours_A": {"Rh": [2.34, 2.34, 2.56, 2.56], "Al": [3.03, 3.08, 3.08, 3.26, 3.33, 3.75]}, "guest_Voronoi_volume_A3": 16.3, "largest_move_of_the_host_A": 0.25, "segregation_energy_eV": -1.33}}, {"form": "in place of Al, 3.1 Å from the plane (the tightest site)", "such_places_per_nm2": 7.13, "r²SCAN": {"site_without_the_guest": {"neighbours": "8 Rh at a mean 2.57 Å and 6 Al at a mean 3.02 Å", "Voronoi_volume_A3": 13.2}, "guest_off_that_site_A": 0.34, "guest_to_neighbours_A": {"Rh": [2.27, 2.27, 2.49, 2.49], "Al": [2.82, 3.05, 3.05, 3.08, 3.24, 3.26]}, "guest_Voronoi_volume_A3": 13.7, "largest_move_of_the_host_A": 0.18, "guest_Bader_charge_e": -0.45, "segregation_energy_eV": 0.38}}], "lowest_form": {"segregation_energy_eV": {"r²SCAN": -2.2, "PBEsol": -1.77, "RPBE": -1.76}, "agreement": "The methods agree on the sign. In r²SCAN, PBEsol and RPBE the boundary binds the guest. They span 0.44 eV, or 20% of the largest."}, "cohesion": {"method": "The cell is parted at a weak cut, though not the weakest, by 13 Å of vacuum, with a dipole correction, and relaxed. The change in the work of separation is the guest's energy on the faces less that in its lowest form at the boundary (Rice and Wang's measure), so a positive one strengthens it and a negative one embrittles it. This is ideal brittle parting, with no plasticity, and it matters only as far as the guest gathers there. r²SCAN relaxed 3 of the potential's forms on the faces.", "lab_check": "Too few measurements could be compared to pass or fail our changes to cohesion in conducting compounds. r²SCAN had the right sign for 0 of 2 guests that mechanical tests find to strengthen NiAl's boundaries, or for 2 of 2 with the guest left where the cut finds it. No other compound was checked.", "with_the_guest_in_its_lowest_form_on_or_just_under_either_face": {"form": "1.9 Å beyond the outermost plane of a face that ends in Rh, with one Al site left empty on the other face", "r²SCAN": {"site_without_the_guest": {"neighbours": "4 Rh at a mean 2.49 Å and 3 Al at a mean 2.90 Å"}, "guest_to_neighbours_A": {"Rh": [2.4, 2.4]}, "largest_move_of_the_host_A": 0.12, "guest_Bader_charge_e": -0.51, "change_in_work_function_eV": 0.99, "segregation_energy_eV": -5.64}, "change_in_work_of_separation_eV_per_guest": {"r²SCAN": -3.43, "PBEsol": -3.2, "RPBE": -3.42}, "at_this_coverage": {"r²SCAN": {"J_m2": -0.65, "percent_of_the_clean_work": -18.7}}, "agreement": "The methods agree on the sign. In r²SCAN, PBEsol and RPBE it lowers the work of this parting, which may not be the easiest. They span 0.23 eV, or 7% of the largest."}, "with_the_guest_left_where_that_cut_finds_it": "the same form"}, "structure": {"about": "The lowest form at the boundary, relaxed in r²SCAN, in Å, from the guest outwards. The boundary is normal to z.", "cell": [[8.936, 0.0, 0.0], [0.0, 9.419, 0.0], [0.0, 0.0, 25.427]], "atoms": "Cl 0.00 0.00 0.00; Al 0.00 -2.04 0.96; Al 0.00 1.23 1.94; Rh 1.63 -0.79 -1.49; Rh -1.63 -0.79 -1.49; Al 0.00 0.17 -3.23; Al 2.97 1.17 -0.58; Al -2.97 1.17 -0.57; Rh -1.51 -0.79 2.86; Rh 1.52 -0.79 2.86; Rh -1.49 2.07 -2.34; Rh 1.49 2.08 -2.34; Rh -1.55 2.99 0.83; Rh 1.56 2.99 0.83; Al -2.99 -1.75 0.74; Al 2.99 -1.75 0.74; Al 0.00 -2.69 -2.32; Al -2.96 1.11 2.02; Al 2.97 1.11 2.02; Rh 1.49 -3.56 -0.55; Rh -1.49 -3.56 -0.55; Al 0.00 3.85 -1.14; Rh -1.53 -3.60 2.07; Rh 1.54 -3.60 2.07; Al -3.01 0.15 -3.27; Al 3.01 0.15 -3.27; Rh -1.48 2.06 3.81; Rh 1.49 2.06 3.81; Al 3.00 -2.69 -2.33; Al -3.00 -2.69 -2.33; Al 0.00 -2.69 3.81; Al 0.00 0.12 4.70; Rh 4.47 -0.77 -1.32; Al 0.00 3.94 2.72; Rh -1.49 -1.75 -4.23; Rh 1.49 -1.74 -4.24; Al -2.96 3.93 -1.21; Al 2.96 3.93 -1.21; Al 0.00 2.98 -4.20; Rh -4.46 -0.78 2.82; Rh -4.47 2.87 0.75; Rh -4.47 2.10 -2.33; Rh -1.49 1.08 -5.15; Rh 1.49 1.08 -5.14; Al -2.99 -2.68 3.82; Al 3.00 -2.68 3.82; Al -2.98 0.11 4.72; Al 2.98 0.12 4.72; Al -3.00 3.92 2.73; Al 3.01 3.92 2.73; Rh 4.47 -3.58 -0.54; Rh 1.48 -4.57 -3.28; Rh -1.48 -4.57 -3.28; Al -2.96 2.98 -4.19; Al 2.96 2.98 -4.19; Rh -4.46 -3.57 2.04; Al 0.00 -0.81 -6.10; Rh -1.48 -1.76 5.72; Rh 1.49 -1.76 5.72; Rh -4.46 2.05 3.80; Al 0.00 -3.64 -5.13; Rh -4.47 -1.75 -4.24; Al 0.00 2.97 5.70; Rh -1.49 -4.59 4.78; Rh 1.49 -4.59 4.78; Al -2.98 -0.81 -6.11; Al 2.98 -0.81 -6.11; Rh -1.48 1.06 6.60; Rh 1.49 1.06 6.60; Rh -4.47 1.09 -5.14; Al -2.97 -3.65 -5.13; Al 2.97 -3.65 -5.13; Al -2.97 2.97 5.69; Al 2.98 2.97 5.69; Rh 4.47 -4.59 -3.28; Al 0.00 1.98 -7.03; Rh -1.49 3.89 -6.12; Rh 1.49 3.89 -6.12; Rh -4.46 -1.76 5.71; Al 0.00 -3.66 6.63; Al 0.00 -0.82 7.59; Rh -1.49 -2.71 -7.02; Rh 1.49 -2.71 -7.02; Al -2.98 1.98 -7.03; Al 2.98 1.98 -7.03; Rh -4.46 -4.60 4.78; Rh -4.46 1.07 6.61; Rh -1.49 0.12 -7.96; Rh 1.49 0.12 -7.96; Al -2.97 -3.66 6.63; Al 2.98 -3.66 6.63; Al -2.97 -0.82 7.59; Al 2.98 -0.82 7.59; Rh -4.47 3.88 -6.11; Rh -1.49 3.87 7.61; Rh 1.49 3.87 7.61; Al 0.00 1.97 8.51; Rh -4.47 -2.72 -7.03; Rh -1.49 -2.72 8.51; Rh 1.49 -2.72 8.51; Al 0.00 -1.78 -8.91; Rh -4.47 0.12 -7.96; Al 0.00 -4.59 -8.00; Al -2.97 1.97 8.51; Al 2.98 1.97 8.51; Rh -1.49 2.87 -8.92; Rh 1.49 2.87 -8.92; Rh -1.49 0.12 9.44; Rh 1.49 0.12 9.44; Al -2.98 -1.79 -8.92; Al 2.98 -1.79 -8.92; Rh -4.47 3.87 7.60; Al -2.98 -4.59 -8.00; Al 2.98 -4.59 -8.00; Rh -4.47 -2.72 8.51; Al 0.00 1.01 -10.03; Rh -4.47 2.87 -8.92; Rh -4.47 0.12 9.44; Al -2.98 1.01 -10.03; Al 2.98 1.01 -10.03; Al 0.00 -4.60 9.49; Al 0.00 -1.79 10.40; Rh -1.49 -3.69 -9.89; Rh 1.49 -3.69 -9.89; Rh -1.49 -0.91 -10.68; Rh 1.49 -0.91 -10.68; Rh -1.49 2.87 10.40; Rh 1.49 2.87 10.40; Al -2.98 -4.60 9.49; Al 2.98 -4.60 9.49; Al -2.98 -1.79 10.40; Al 2.98 -1.79 10.40; Al 0.00 3.84 -10.67; Rh -4.47 -3.69 -9.90; Al 0.00 1.01 11.52; Rh -4.47 -0.91 -10.68; Rh -4.47 2.87 10.40; Al -2.98 3.84 -10.67; Al 2.98 3.84 -10.67; Al -2.98 1.01 11.52; Al 2.98 1.01 11.52; Rh -1.49 -3.69 11.38; Rh 1.49 -3.69 11.38; Rh -1.49 2.12 -11.97; Rh 1.49 2.12 -11.97; Al 0.00 -2.73 -11.97; Rh -1.49 -0.91 12.16; Rh 1.49 -0.91 12.16; Al -2.98 -2.73 -11.97; Al 2.98 -2.73 -11.97; Al 0.00 3.84 12.15; Rh -4.47 -3.69 11.38; Rh -4.47 2.12 -11.97; Rh -4.47 -0.91 12.16; Al -2.98 3.84 12.15; Al 2.98 3.84 12.15"}, "run_times": ["relaxations with the learned potential PET-MAD, which propose the guest's sites, 3 runs (128 to 156 atoms): 60 to 146 s each on 16 vCPUs (AMD EPYC).", "r²SCAN relaxation, 11 runs (128 to 156 atoms): 104 to 477 s each on 8 vCPUs (AMD EPYC, Intel Xeon).", "r²SCAN single point, with a search for lower electronic states, in the DFT code, 4 runs (128 to 432 atoms): 32 to 126 s each on one H100.", "r²SCAN single point, with a search for lower electronic states, in the DFT code, 7 runs (128 to 156 atoms): 207 to 1,532 s each on 16 vCPUs (AMD EPYC, Intel Xeon).", "PBEsol stresses of the perfect crystal, for its lattice, in the DFT code (2 atoms): 10 s on 16 vCPUs (AMD EPYC).", "PBEsol single point, with a search for lower electronic states, in the DFT code (128 atoms): 89 s on 16 vCPUs (Intel Xeon).", "PBEsol single point, with a search for lower electronic states, in the DFT code, 5 runs (128 to 156 atoms): 21 to 33 s each on one H200.", "RPBE stresses of the perfect crystal, for its lattice, in the DFT code (2 atoms): 8 s on 16 vCPUs (AMD EPYC).", "RPBE single point, with a search for lower electronic states, in the DFT code (128 atoms): 90 s on 16 vCPUs (AMD EPYC).", "RPBE single point, with a search for lower electronic states, in the DFT code, 5 runs (128 to 156 atoms): 20 to 37 s each on one H200.", "r²SCAN relaxation, 4 runs (156 atoms): 15 to 18 s each on one H200.", "r²SCAN relaxation (156 atoms): 254 s on 16 vCPUs (AMD EPYC).", "r²SCAN single point, with a search for lower electronic states, in the DFT code, 2 runs (156 atoms): 58 to 59 s each on one H200.", "r²SCAN single point, with a search for lower electronic states, in the DFT code, in which at least one calculation stopped for want of memory (156 atoms): 1,135 s on 16 vCPUs (AMD EPYC).", "r²SCAN relaxation (432 atoms): 15 s on one H100."]}